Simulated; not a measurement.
{"formula": "Al7BN8", "space_group": "Cm", "property": "point defect", "of": {"defect": "Al on B's site"}, "method": {"name": "r²SCAN supercell at one k-point, searched from several starting structures in PBEsol, corrected for its size, and set against HSE06's band edges, with the energies of the states that are stable or nearly so from a larger supercell of 240 atoms", "program": "VASP 6.6.1, with our DFT code for the band edges and the permittivity, and pydefect 0.10.1 for the correction", "known_error": "This sort of defect wasn't checked systematically, but donors' levels deeper than 0.1 eV were 0.4 eV from measured ones on average, and anion vacancies' 0.6 eV; formation energies were 0.5 eV off for Schottky and Frenkel pairs, nearly all in halides, and a like calculation of neutral oxygen vacancies was 0.8 eV off; those tests had no larger supercell."}, "notes": ["Charges from +2 to −2 were calculated, in a supercell of 96 atoms whose images lie 9.8 Å apart. There, at one mean-value k-point, away from Γ, VASP relaxed 22 defect structures with PBEsol, and then, with r²SCAN, the best at each charge that the defect held. A relaxation stops, often at its first step in the second functional, once it is predicted to gain under 4 meV more in the first or 8 meV in the second, and that gain is counted. One that runs out of steps may have up to 50 meV left. The size correction (after Kumagai and Oba) uses a static permittivity of 8.9 to 9.6 by axis.", "An electron that might trap itself beside it wasn't sought. This Al has its usual valence at a charge of 0, so at −2 the last electrons may be trapped on the host's atoms beside it. Only the nearest neighbours are listed, so longer bonds may be left out. HSE06 often makes so wide a gap too narrow, by a few tenths of an eV or, in the widest, by over 2 eV, so levels may lie further from one edge or both than is given, and one just inside the true gap may be missed. The edges' error also passes into the formation energies of charged states, and of those with a shallow or localised carrier.", "The remaining notes are on the crystal's structure and ground state.", "The gap in r²SCAN is typically 20 to 30% too narrow, by our tests."], "caution": "Some of these results are doubtful; see the notes after them.", "structure": {"cell": {"a": 9.765, "b": 6.091, "c": 7.182, "beta": 132.7}, "sites": [["Al", "2a", 0, 0, 0], ["Al", "2a", 0.0951, 0, 0.6771], ["Al", "2a", 0.5158, 0, 0.004], ["Al", "4b", 0.2637, 0.2519, 0.5113], ["Al", "4b", 0.3422, 0.2446, 0.1726], ["B", "2a", 0.5887, 0, 0.6741], ["N", "2a", 0.3235, 0, 0.0039], ["N", "2a", 0.4203, 0, 0.6709], ["N", "2a", 0.7938, 0, 0.9766], ["N", "2a", 0.9055, 0, 0.6749], ["N", "4b", 0.0727, 0.2707, 0.5221], ["N", "4b", 0.1504, 0.2458, 0.1743]], "relaxed_in": "r²SCAN", "starting_structure": "an ordered model of a disordered alloy, made by putting other elements into a structure from the Materials Project or the Crystallography Open Database and relaxing it with the learned potential PET-OMat"}, "values": {"host_band_gap_eV": 5.09, "stable_charges": [0], "further_charges_may_be_stable": true, "transition_levels": [], "formation_energy_with_fermi_level_at_valence_band_top_eV": {"0": -2.35}, "formation_energy_with_fermi_level_in_mid_gap_eV": -2.35, "growth_for_these_energies": {"favours_the_defect": "most", "chemical_potentials_from_elements_at_0_K_eV": {"Al": -0.5, "B": 0.0}, "in_equilibrium_with": ["the phases into which the crystal would decompose, in its place", "solid AlN from the Materials Project"]}}, "ground_state": {"method": "r²SCAN", "program": "our DFT code", "energy_above_hull_meV_per_atom": 136, "magnetic_order": "none"}, "notes_on_the_results": {"notes": ["Its formation energy is below zero at every Fermi level, so either the crystal takes up this defect in bulk, or a competing phase that would limit it isn't listed.", "Aligned by the mean electrostatic potential, HSE06's valence-band top lies 0.67 eV below r²SCAN's, and its conduction-band bottom 0.06 eV above r²SCAN's, whose gap is 4.35 eV with the supercell's settings. Unless it is said below, a deep level stays put while those edges move, so its depth changes by that edge's shift.", "With r²SCAN, VASP also relaxed the states that are stable or nearly so in a larger supercell, of 240 atoms whose images lie 14.4 Å apart, and corrected them likewise. That changed their energies by −0.02 eV at 0, +0.29 eV at −1 and +0.18 eV at −2. The results include those changes, while the structures, the relaxation that follows a capture and any other state's energy are the first cell's. Counting from the valence-band top, the first cell alone gave (0/−2) at 4.88 eV. Not all of that is settled.", "At a charge of 0, it has 4 N at 1.90 Å, where B had 4 N at 1.63 to 1.71 Å. At a charge of −2, it has 4 N at 1.90 Å, where B had 4 N at 1.63 to 1.71 Å.", "These energies put the crystal 136 meV per atom above its competing phases of other formulas, so it is taken as level with them, which narrows the chemical potentials' range or fixes them.", "The following capture's numbers are only for information, and aren't settled, since the energy of one of its two charges isn't. At a charge of −2 the defect can capture a hole from the valence-band top, which frees 4.66 eV. The atoms then move, by 1.4 amu^½ Å in mass-weighted distance, and give 1.06 eV to phonons, so the emission peaks at 3.60 eV. Of that relaxation, 0.11 eV is the correction for the cell's size, mostly for the ions' polarisation beyond it. The motion and its forces are only those within the cell. By the forces that set off that motion, the phonons' mean energy is 84 meV, and so the Huang–Rhys factor is 13. That makes the band 0.70 eV wide at half its height in the cold, and 0.73 eV at 300 K. The two states' parabolas cross 3.0 eV up, which is the classical barrier to capture without light. Any error in HSE06's gap passes into these energies. This capture is at the level (−1/−2), 4.66 eV above the valence-band top and 0.43 eV below the conduction-band bottom. That isn't among the levels above, since the state at a charge of −1 misses being stable by 0.33 eV where it comes nearest. In that state, with one unpaired electron and 69% of the atoms' spin on three N and three B, it has 4 N at 1.90 Å, where B had 4 N at 1.63 to 1.71 Å.", "At a charge of −2, but for the move of the conduction-band bottom to HSE06's, electrons are bound hardly more deeply than in the perfect crystal, if at all, and may lie on the host. So that charge isn't counted. Whether a charge more negative than 0 is stable isn't known, since that turns on an energy that this method can't give.", "These numbers aren't settled, and are only for information. With the Fermi level at the valence-band top, the formation energy came out at 2.96 eV at a charge of −1 and 7.61 eV at −2. Counted from the valence-band top, the runs put the level (0/−2) at 4.98 eV.", "With the Fermi level at the valence-band top, the formation energy is 0.28 eV at a charge of +2. By these runs that charge is never stable, and in a larger cell the defect may not keep it.", "N₂ is taken as no richer than at 1000 K and 1 bar, and all else is at 0 K. No growth is in equilibrium with so unstable a crystal. Its own atoms' chemical potentials are on average 0.14 eV higher than those that are used, and one element's may be several times that, which would shift the formation energies, but not the levels."]}, "run_times": {"this_property": ["Our DFT code, r²SCAN single point (16 atoms, 4×4×4 k-mesh): 10 s on 4 vCPUs (AMD EPYC).", "Our DFT code, HSE06 single point (16 atoms, 32 k-points): 18 s on 16 vCPUs (AMD EPYC).", "Our DFT code, r²SCAN single point with band energies (16 atoms, 108 k-points, bands at 4 k-points): 11 s on 4 vCPUs (AMD EPYC).", "Our DFT code, r²SCAN DFPT Γ-point phonons, permittivity and Born charges with their ground state (16 atoms, 4×4×4 k-mesh, further k-points of its own for the field's response): 24 s on 16 vCPUs (AMD EPYC).", "pydefect, finite-size charge corrections, 32 runs: 2 to 4 s each on 4 vCPUs, summing to 71 s.", "Its runs, timed or not, include those on the perfect crystal, and any on an element, but not those behind its hull of competing phases."]}}